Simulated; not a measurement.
{"formula": "Ge2Sb2Te5", "space_group": "Cm", "property": "Raman spectrum", "method": {"name": "harmonic modes at Γ, from force constants by displacements in r²SCAN+rVV10", "program": "The DFT code, with our own scripts for the modes and their symmetries", "known_error": "In our tests on 8 metals, half of 23 measured Raman lines were met within 2.1%, but three were 13 to 15% off; none of those crystals had an imaginary mode at Γ."}, "notes": ["Only a few kinds of bond are examined in naming a mode's motion, so it may also stretch others.", "The lines' areas aren't calculated.", "A negative frequency is an imaginary one.", "The k-points can move a metal's low modes far: in our tests a denser mesh raised one by half in one metal, and made a large imaginary one real in another.", "The values leave out spin–orbit coupling."], "caution": "Some of these results are doubtful; see the notes after them.", "values": {"lines_allowed_by_symmetry": 24, "strongest_line_cm-1": null, "strongest_line_percent_of_area": null, "strongest_line_efficiency_1e-9_per_cm_per_sr": null, "total_efficiency_1e-9_per_cm_per_sr": null, "lines": [{"frequency_cm-1": -60, "symmetry": "A″", "kinetic_energy_and_motion": "Ge 51%, Te 35%; stretches Ge–Te"}, {"frequency_cm-1": -25, "symmetry": "A″", "kinetic_energy_and_motion": "Ge 65%, Te 28%; stretches Ge–Te"}, {"frequency_cm-1": 39, "symmetry": "A″", "kinetic_energy_and_motion": "Te 86%"}, {"frequency_cm-1": 43, "symmetry": "A′", "kinetic_energy_and_motion": "Sb 45%, Te 35%, Ge 20%; stretches Sb–Te"}, {"frequency_cm-1": 47, "symmetry": "A″", "kinetic_energy_and_motion": "Te 37%, Sb 35%, Ge 28%"}, {"frequency_cm-1": 57, "symmetry": "A″", "kinetic_energy_and_motion": "Sb 66%, Te 29%"}, {"frequency_cm-1": 58, "symmetry": "A′", "kinetic_energy_and_motion": "Sb 58%, Te 32%"}, {"frequency_cm-1": 63, "symmetry": "A′", "kinetic_energy_and_motion": "Te 56%, Sb 24%, Ge 20%"}, {"frequency_cm-1": 65, "symmetry": "A″", "kinetic_energy_and_motion": "Te 69%, Ge 26%"}, {"frequency_cm-1": 70, "symmetry": "A′", "kinetic_energy_and_motion": "Te 62%, Sb 30%"}, {"frequency_cm-1": 72, "symmetry": "A′", "kinetic_energy_and_motion": "Te 69%, Ge 18%"}, {"frequency_cm-1": 77, "symmetry": "A′", "kinetic_energy_and_motion": "Te 61%, Sb 20%, Ge 19%"}, {"frequency_cm-1": 81, "symmetry": "A″", "kinetic_energy_and_motion": "Te 86%; stretches Sb–Te"}, {"frequency_cm-1": 85, "symmetry": "A′", "kinetic_energy_and_motion": "Te 69%, Ge 24%"}, {"frequency_cm-1": 91, "symmetry": "A′", "kinetic_energy_and_motion": "Te 65%, Sb 23%; stretches Sb–Te"}, {"frequency_cm-1": 96, "symmetry": "A″", "kinetic_energy_and_motion": "Te 66%, Sb 30%; stretches Sb–Te"}, {"frequency_cm-1": 98, "symmetry": "A′", "kinetic_energy_and_motion": "Te 86%"}, {"frequency_cm-1": 105, "symmetry": "A′", "kinetic_energy_and_motion": "Te 91%; stretches Sb–Te"}, {"frequency_cm-1": 119, "symmetry": "A′", "kinetic_energy_and_motion": "Te 45%, Ge 32%, Sb 23%; stretches Ge–Te and Sb–Te"}, {"frequency_cm-1": 124, "symmetry": "A′", "kinetic_energy_and_motion": "Te 57%, Sb 34%; stretches Sb–Te"}, {"frequency_cm-1": 140, "symmetry": "A′", "kinetic_energy_and_motion": "Te 49%, Sb 27%, Ge 24%; stretches Sb–Te"}, {"frequency_cm-1": 145, "symmetry": "A′", "kinetic_energy_and_motion": "Ge 57%, Te 33%; stretches Ge–Te"}, {"frequency_cm-1": 157, "symmetry": "A′", "kinetic_energy_and_motion": "Ge 47%, Te 33%, Sb 21%; stretches Ge–Te"}, {"frequency_cm-1": 166, "symmetry": "A′", "kinetic_energy_and_motion": "Ge 61%, Te 31%; stretches Ge–Te"}], "optical_modes_by_where_symmetry_allows_them": {"Raman and infrared": "16A′ + 8A″"}}, "structure": {"cell": {"a": 13.703, "b": 6.035, "c": 9.691, "beta": 136.11}, "sites": [["Ge", "2a", 0, 0, 0], ["Ge", "2a", 0.208, 0, 0.8004], ["Sb", "2a", 0.3817, 0, 0.5731], ["Sb", "2a", 0.5973, 0, 0.4206], ["Te", "2a", 0.079, 0, 0.4054], ["Te", "2a", 0.2747, 0, 0.1896], ["Te", "2a", 0.4848, 0, 0.0058], ["Te", "2a", 0.6879, 0, 0.8102], ["Te", "2a", 0.891, 0, 0.6189]], "relaxed_in": "r²SCAN+rVV10", "starting_structure": "a calculated one from the Materials Project"}, "ground_state": {"method": "r²SCAN+rVV10", "program": "dft", "energy_above_hull_meV_per_atom": 58, "magnetic_order": "none"}, "notes_on_the_results": {"notes": ["In r²SCAN+rVV10 the crystal has no gap, so any laser would be in resonance.", "An imaginary frequency means that in r²SCAN+rVV10 the crystal would distort along that vibration. Moving the atoms along the vibration at 60i cm⁻¹ would lower the space group to P1.", "Its harmonic spectrum, by frozen waves, has a mode of 61i cm⁻¹ at Γ, so the crystal may distort at 0 K, and all of this is for the undistorted structure.", "The remaining notes are on the crystal's structure and ground state.", "Another structure of this formula, one from the Materials Project in space group P-3m1, whose strongest bonds, judged by their lengths, form layers, lies 35 meV per atom below the crystal.", "The ground state's bands, in r²SCAN+rVV10, touch or overlap only slightly, and that functional can close a real gap."]}, "run_times": {"this_property": ["r²SCAN+rVV10 finite-difference Γ-point phonons with their ground state (9 atoms, 320 k-points): 16 min on 16 vCPUs (AMD EPYC)."]}}